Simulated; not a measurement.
{"formula": "SrP2O6", "space_group": "P2_1/c", "property": "refractive index and optical absorption", "method": {"name": "r²SCAN by independent particles, moved to HSE06's gap, without excitons, local fields, phonons or spin–orbit coupling", "program": "dft", "known_error": "In our tests on 54 crystals with direct gaps over 1.2 eV, it missed the refractive index measured below the gap by 3% on average, while Abbe numbers were about a quarter too high, and absorption near the edge was often only half the measured."}, "notes": ["The onsets share the error of HSE06's gap. In our tests on 19 crystals other than halides to which it gave over 6 eV, HSE06 missed the measured gap, mostly an edge of absorption, by 0.65 eV on average, and was usually too narrow.", "The remaining notes are on the crystal's structure and ground state.", "The gap in r²SCAN is typically 20 to 30% too narrow, by our tests."], "caution": "The crystal's structure or ground state is in some doubt; see the notes after the results.", "structure": {"cell": {"a": 4.505, "b": 10.923, "c": 10.41, "beta": 91.67}, "sites": [["Sr", "4e", 0.0294, 0.1926, 0.0138], ["P", "4e", 0.0698, 0.5125, 0.7834], ["P", "4e", 0.4358, 0.6519, 0.2071], ["O", "4e", 0.0175, 0.121, 0.6431], ["O", "4e", 0.0411, 0.5141, 0.6398], ["O", "4e", 0.1012, 0.6109, 0.1693], ["O", "4e", 0.395, 0.0279, 0.3306], ["O", "4e", 0.4695, 0.6732, 0.348], ["O", "4e", 0.4985, 0.2485, 0.8858]], "relaxed_in": "r²SCAN", "starting_structure": "a calculated one from the Materials Project"}, "values": {"refractive_index_at_long_wavelengths": 1.57, "electronic_permittivity": 2.47, "refractive_index_at_589_nm": 1.58, "refractive_index_at_589_nm_by_polarisation": {"perpendicular to the bc plane": 1.56, "along b": 1.58, "along c": 1.6}, "birefringence_at_long_wavelengths": 0.033, "birefringence_at_589_nm": 0.034, "abbe_number": 82, "onset_of_direct_absorption_at_1_per_μm_eV": 8.23, "onset_above_band_gap_eV": 0.75, "onset_of_direct_absorption_at_10_per_μm_eV": 9.2, "direct_absorption_at_589_nm_per_μm": 0, "efficiency_of_an_ideal_solar_cell_0.5_μm_thick_by_direct_absorption_percent": 0.0}, "measured": ["Measured on Sr(PO3)2 (amorphous): refractive index 1.5591 (at 546.06 nm, melt-quenched glass).", "Measured on Sr(PO3)2 (amorphous): refractive index 1.5614 (at 546 nm).", "Measured on Sr(PO3)2 (amorphous): refractive index 1.5614 (at 546 nm, metaphosphate glass)."], "ground_state": {"method": "r²SCAN", "program": "dft", "energy_above_hull_meV_per_atom": 7, "magnetic_order": "none"}, "notes_on_the_results": {"notes": ["Every transition is moved up by 1.16 eV, which makes the least direct gap 7.48 eV, as in HSE06. That is also its band gap.", "The transition across r²SCAN's least direct gap, at Γ, is weak: its Kane energy 2|p|²/m is 0.02 eV, as a mean over polarisations. The first transition at that point whose mean Kane energy is 1 eV or more lies 0.98 eV higher.", "Direct absorption that is under 1 per μm, but can still matter in a thick piece, begins at the least direct gap of 7.48 eV.", "Some polarisation reaches 1 per μm at 7.92 eV, and at 8.46 eV all of them do, a spread of 0.54 eV. The first polarisation lies at 5° from c and the last at 16° from a, 81° apart.", "Up to 14 eV, the mean ε₂, smoothed, has a peak of 3.3 at 10.9 eV.", "The remaining notes are on the crystal's structure and ground state.", "The crystal lies 7 meV per atom above another structure of this formula, a measured one (COD 8104077) in space group P2_1/c too but with its atoms arranged differently."]}, "run_times": {"this_property": ["HSE06 single point with band energies (36 atoms, 12 k-points, bands at 4 k-points): 36 s on 16 vCPUs (AMD EPYC).", "r²SCAN single point with independent-particle optics, 2 runs (36 atoms, 32 k-points): 19 s (1 k-point for the optics, 95 empty bands) and 7.1 min (136 empty bands) on 16 vCPUs (AMD EPYC).", "Together these used 2.1 vCPU-hours."]}}